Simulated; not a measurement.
{"what": "the Si 2p and O 1s XPS lines at a defect", "defect": "a vacancy of Si", "passivant": "4 H", "place": "3.1 Å into the Si₀.₇₅Ge₀.₂₅ from interface 1, the upper (001) face of Si₀.₇₅Ge₀.₂₅ under SiO₂", "stack": "HfO₂/SiO₂ on Si₀.₇₅Ge₀.₂₅(001)", "series": ["XPS lines: H at one Si vacancy (at Si77, a vacancy of Si) in a stack of HfO₂/SiO₂ on Si₀.₇₅Ge₀.₂₅(001), by the number of passivating atoms"], "model": "The clean cell has 289 atoms and is 10.9 × 10.9 Å in the plane. It repeats 16 Å of Si₀.₇₅Ge₀.₂₅, 6 Å of amorphous SiO₂, 10 Å of amorphous HfO₂ and 6 Å of amorphous SiO₂, with no vacuum. The cell is a periodic stack of 16 Å of Si₀.₇₅Ge₀.₂₅(001), at Si's r²SCAN lattice in the plane, and 10 Å of amorphous HfO₂, of about 9.5 g/cm³, with 6 Å of amorphous SiO₂ between them on each side. The alloy is ordered, and its outermost plane on each face is all Si. The channel's two faces have 24 Si–O and 4 Si–H bonds, and 2 Si–Si between their own atoms. The film has just enough oxygen to close every shell. The learned potentials NEP89 and PET-MAD melted the film and cooled it over about 160 ps, with restraints that kept the faces' chosen bonds, the layers and a small dipole, and kept it from crystallising. It was chosen from several such quenches for a clean gap and a weak field in the channel, in r²SCAN, as HfO₂/SiO₂ on Si(001), whose elements were then changed. r²SCAN made and undid 12 defects in it, to let it settle, and relaxed its atoms and its period. A real interface has many local structures, and this is only one model.", "method": "XPS binding energies by ΔSCF in VASP 6.6.1, with plane waves to 420 eV and PAW potentials, in the screened hybrid HSE06, the meta-GGA r²SCAN and the GGA PBEsol, each self-consistent. A binding energy is the total energy with one core electron taken from one atom, less the ground state's, with the atoms held. The valence electrons relax about the hole. The hole is spherical and has no spin, and the other core electrons are frozen, so there are no multiplets, spin–orbit splittings, satellites or widths. The structures were relaxed beforehand in our DFT code's HSE06. The runs have the one k-point (¼, ¼, ¼). The electron leaves the cell, and the hole's periodic images are removed by this study's own solution of Komsa and Pasquarello's model, with the layers' calculated optical permittivities. That leaves a lone hole at its nearest interface, with the thick layer on each side going on for ever, and with any layer of under 8.5 Å between them as it is. No layer has free carriers. The defect has the lowest form that a search found near its site, from starts that were built by rule or proposed by learned potentials. It's named as it was built, and its bonds show what it became. Only a few of the added and near atoms have a hole. Most near ones were picked for a bond to an added atom or for the largest change of their potential in our DFT code, so they aren't typical. Each charge has the spin that a search for lower electronic states found in our DFT code, and keeps it with the hole. Of the charges that stayed at the defect, those given are up to three that HSE06 has lowest as the Fermi level crosses the gap of Si₀.₇₅Ge₀.₂₅, with the one at its top, and the neutral one of a bare O vacancy. None under −4 was tried, and those over +4 only for some impurities and added protons. The defect's own images are removed by that model too, with static permittivities, and its cell is lined up with the clean stack at the far atoms. The PAW files are Ge_d_GW, H, Hf_sv_GW, O and Si_GW. VASP's warning from BRMIX comes once, as a charged cell's run starts from neutral atoms' densities, and is harmless there. Where mixing didn't settle, a run went on by direct minimisation, and any error from FEXCP is that first try's.", "known_errors": "Against measurements, this study's HSE06 values (r²SCAN's at metals) were off on average by 0.32 eV (28.4%) in 55 shifts of atoms at interfaces or defects (with the right sign in 50 of the 51 of 0.3 eV or more), 0.33 eV (12.1%) in 16 shifts between layers (with the right sign in 16 of the 16 of 0.3 eV or more) and 0.42 eV (42% of a typical shift of 1 eV) in 38 lines counted from another element's or from a metal's Fermi level. Our marks are 25% with nine right signs in ten for each of the first two groups, and 0.5 eV for the third. By those, the first misses. Without GeO₂'s values, whose miss led us to change Ge's PAW file, the first group was 0.29 eV (26.6%) off, and the first misses. 49 more measured values have no calculated one. A measured peak's assignment to a bonding is itself often inferred, and some were measured on another shell, as Ga's and Ge's 3d. Of the shifts in the first two groups, Si's 36 were 0.20 eV (10.8%) off; O's 12 were 0.50 eV (32.1%) off. As a test of the frozen core, HSE06's shifts between gas molecules were set against all-electron ΔSCF in PySCF: Si 2p was, on average over 5 shifts, 0.26 eV (12%) too large; O 1s was, on average over 15 shifts, 0.02 eV (1%) off. In r²SCAN, a cell of twice the area moved six shifts in three clean stacks by up to 0.04 eV (4% of a shift of 1 eV), and a 4 × 4 mesh of k-points by up to 0.01. A shift between two layers includes this model's interface dipole. Its error can only be judged from the band offsets, which have the functional's own error too. In our DFT code's HSE06 its barrier for holes from amorphous HfO₂ into amorphous SiO₂, as a mean over its interfaces, is 0.54 eV (53%) under the median of 2 laboratories' measurements. Over this study's defects the size checks average 0.02, 0.03 and 0.07 eV at charges 0, ±1 and ±2 (about 9, 3 and 6% of the initial-state changes), though far-reaching forms have none. At ±3 and ±4, where few have one, the correction for the defect's images averages 0.4 eV (25%). No higher charge has one, so those are the least sure. ", "notes": ["A hole and its periodic images can pull an empty level under the filled ones, and the lowest state then has electrons in that level, which sudden photoemission need not put there. Where that happened or was likely, or the run didn't settle, the value is instead that of the state which direct minimisation reaches from the ground state's orbitals, with no empty bands, of which VASP warns. That is so in r²SCAN and PBEsol for O212 in the clean stack, O247 in the clean stack and O142 in the clean stack."], "conventions": "A shift is positive where the binding energy is higher, and counts from a layer's mean line in the clean stack: Si 2p from that of the Si₀.₇₅Ge₀.₂₅ and O 1s from that of the amorphous SiO₂ between interfaces 1 and 2. A mean line is that of the layer's regular inner atoms, with their mean initial state and the mean screening of up to three of them. A shift's initial-state part is that of the core's Kohn–Sham level in the ground state, and its final-state part is the rest, which comes from how the hole is screened. Each binding energy is calculated as a difference from the same line in a gas, and put on an absolute scale by the measured Si 2p at 107.3 eV in SiH₄ (as given in Ozaki, arXiv:1607.05544, 2016) and O 1s at 539.9 eV in H₂O (as given in Huang, J. Chem. Theory Comput., 20, 7990, 2024). A shift uses no measured value. The valence edge of Si₀.₇₅Ge₀.₂₅ is its bulk's, at the layer's middle in the clean stack, in each functional's own bands, and a crystal's includes spin–orbit coupling. Its distance from this cell's last filled level is our DFT code's, with r²SCAN's for PBEsol. A measurement from the Fermi level is higher by that level's height over the edge. An IAO charge is an atom's charge in our DFT code's intrinsic atomic orbitals, in HSE06, without the hole. Atoms keep their numbers in the clean stack. A depth counts from the plane that divides two layers, which an interface's own atoms can lie on either side of. Interface 1 is the upper (001) face of Si₀.₇₅Ge₀.₂₅ under SiO₂. Interface 2 is the first interface of SiO₂ with HfO₂. Interface 3 is the second interface of SiO₂ with HfO₂. Interface 4 is the lower (001) face of Si₀.₇₅Ge₀.₂₅ under SiO₂. Added atoms follow the last. A change is an atom's binding energy with the defect, less its own in the clean stack. Places in Å count from the defect's centre, with z across the layers.", "mean_lines_of_the_clean_stack": [{"line": "Si 2p", "layer": "Si₀.₇₅Ge₀.₂₅", "inner_atoms": 48, "of_which_a_hole_counts_in_the_mean": 1, "shift_eV": "the zero", "Si 2p binding energy from the valence edge of Si₀.₇₅Ge₀.₂₅, eV": {"HSE06": 99.41, "r²SCAN": 99.54, "PBEsol": 99.83}, "standard_deviation_of_their_initial_state_shifts_in_PBEsol_eV": 0.08, "slope_of_the_layer's_initial_state_shifts_along_z_in_PBEsol_eV_per_nm": 0.04, "part of the line that is screening by the other layers, in the continuum model, eV": 0.02}, {"line": "Si 2p", "layer": "amorphous SiO₂ between interfaces 1 and 2", "inner_atoms": 9, "of_which_a_hole_counts_in_the_mean": 3, "shift_eV": {"HSE06": 3.74, "r²SCAN": 3.82, "PBEsol": 3.44}, "Si 2p binding energy from the valence edge of Si₀.₇₅Ge₀.₂₅, eV": {"HSE06": 103.14, "r²SCAN": 103.36, "PBEsol": 103.27}, "standard_deviation_of_their_initial_state_shifts_in_PBEsol_eV": 0.21, "slope_of_the_layer's_initial_state_shifts_along_z_in_PBEsol_eV_per_nm": -0.34, "part of the line that is screening by the other layers, in the continuum model, eV": -0.55}, {"line": "O 1s", "layer": "amorphous SiO₂ between interfaces 1 and 2", "inner_atoms": 14, "of_which_a_hole_counts_in_the_mean": 3, "shift_eV": "the zero", "O 1s binding energy from the valence edge of Si₀.₇₅Ge₀.₂₅, eV": {"HSE06": 532.23, "r²SCAN": 532.53, "PBEsol": 532.67}, "standard_deviation_of_their_initial_state_shifts_in_PBEsol_eV": 0.16, "slope_of_the_layer's_initial_state_shifts_along_z_in_PBEsol_eV_per_nm": -0.34, "part of the line that is screening by the other layers, in the continuum model, eV": -0.55}, {"line": "O 1s", "layer": "amorphous HfO₂", "inner_atoms": 27, "of_which_a_hole_counts_in_the_mean": 3, "shift_eV": {"HSE06": -1.34, "r²SCAN": -1.39, "PBEsol": -1.31}, "O 1s binding energy from the valence edge of Si₀.₇₅Ge₀.₂₅, eV": {"HSE06": 530.89, "r²SCAN": 531.14, "PBEsol": 531.36}, "standard_deviation_of_their_initial_state_shifts_in_PBEsol_eV": 0.23, "slope_of_the_layer's_initial_state_shifts_along_z_in_PBEsol_eV_per_nm": 0.02, "part of the line that is screening by the other layers, in the continuum model, eV": 0.01}, {"line": "Si 2p", "layer": "amorphous SiO₂ between interfaces 3 and 4", "inner_atoms": 8, "of_which_a_hole_counts_in_the_mean": 3, "shift_eV": {"HSE06": 3.93, "r²SCAN": 4.02, "PBEsol": 3.61}, "Si 2p binding energy from the valence edge of Si₀.₇₅Ge₀.₂₅, eV": {"HSE06": 103.34, "r²SCAN": 103.55, "PBEsol": 103.44}, "standard_deviation_of_their_initial_state_shifts_in_PBEsol_eV": 0.53, "slope_of_the_layer's_initial_state_shifts_along_z_in_PBEsol_eV_per_nm": -0.11, "part of the line that is screening by the other layers, in the continuum model, eV": -0.56}, {"line": "O 1s", "layer": "amorphous SiO₂ between interfaces 3 and 4", "inner_atoms": 16, "of_which_a_hole_counts_in_the_mean": 3, "shift_eV": {"HSE06": 0.05, "r²SCAN": 0.04, "PBEsol": 0.03}, "O 1s binding energy from the valence edge of Si₀.₇₅Ge₀.₂₅, eV": {"HSE06": 532.28, "r²SCAN": 532.57, "PBEsol": 532.7}, "standard_deviation_of_their_initial_state_shifts_in_PBEsol_eV": 0.33, "slope_of_the_layer's_initial_state_shifts_along_z_in_PBEsol_eV_per_nm": -0.11, "part of the line that is screening by the other layers, in the continuum model, eV": -0.55}], "the_same_atoms_in_the_clean_stack": [{"atom": "Si82", "place": "1.8 Å into the Si₀.₇₅Ge₀.₂₅ from interface 1", "bonds_angstrom": {"Si90": 2.327, "Si77": 2.36, "Si93": 2.362, "Ge74": 2.391}, "iao_charge": -0.07, "Si 2p shift, eV": {"HSE06": -0.09, "r²SCAN": -0.09, "PBEsol": -0.09}, "parts_of_PBEsol's_shift_eV": {"initial_state": -0.18, "final_state": 0.09}}, {"atom": "Si69", "place": "4.4 Å into the Si₀.₇₅Ge₀.₂₅ from interface 1", "bonds_angstrom": {"Si61": 2.362, "Si77": 2.363, "Si78": 2.369, "Ge62": 2.405}, "iao_charge": 0.03, "Si 2p shift, eV": {"HSE06": 0.14, "r²SCAN": 0.13, "PBEsol": 0.13}, "parts_of_PBEsol's_shift_eV": {"initial_state": 0.12, "final_state": 0.01}}, {"atom": "Si85", "place": "1.7 Å into the Si₀.₇₅Ge₀.₂₅ from interface 1", "bonds_angstrom": {"Si77": 2.361, "Si94": 2.367, "Si95": 2.388, "Ge80": 2.419}, "iao_charge": -0.16, "Si 2p shift, eV": {"HSE06": -0.05, "r²SCAN": -0.06, "PBEsol": -0.06}, "parts_of_PBEsol's_shift_eV": {"initial_state": -0.16, "final_state": 0.1}}, {"atom": "O105", "place": "0.8 Å into the amorphous SiO₂ from interface 1", "bonds_angstrom": {"Si251": 1.616, "Si94": 1.634}, "bond_angles_degrees": [132], "iao_charge": -0.91, "O 1s shift, eV": {"HSE06": -0.62, "r²SCAN": -0.63, "PBEsol": -0.61}, "parts_of_PBEsol's_shift_eV": {"initial_state": -0.12, "final_state": -0.49}}], "with_the_defect": [{"charge": "0", "net_spin_moment_mu_B": 0, "Fermi levels at which our DFT code's HSE06 has it lowest of the charges that stayed at the defect, in eV over the valence edge of Si₀.₇₅Ge₀.₂₅ where that layer comes nearest, in a gap of 0.91 eV": [0.0, 0.91], "place": "3.0 Å into the Si₀.₇₅Ge₀.₂₅ from interface 1", "new_bonds_angstrom": {"Si66–H293": 1.48, "Si69–H291": 1.47, "Si82–H290": 1.47, "Si85–H292": 1.47}, "atoms_with_a_hole": [{"atom": "Si82", "which": "bonded to the added H", "place": "1.5 Å into the Si₀.₇₅Ge₀.₂₅ from interface 1", "bonds_angstrom": {"H290": 1.473, "Si90": 2.314, "Si93": 2.326, "Ge74": 2.386}, "iao_charge": 0.05, "Si 2p shift, eV": {"HSE06": -0.12, "r²SCAN": -0.1, "PBEsol": -0.13}, "parts_of_PBEsol's_shift_eV": {"initial_state": -0.44, "final_state": 0.31}, "change_eV": {"HSE06": -0.03, "r²SCAN": -0.01, "PBEsol": -0.05}, "parts_of_PBEsol's_change_eV": {"initial_state": -0.26, "final_state": 0.21}}, {"atom": "Si69", "which": "bonded to the added H", "place": "4.6 Å into the Si₀.₇₅Ge₀.₂₅ from interface 1", "bonds_angstrom": {"H291": 1.469, "Si61": 2.336, "Si78": 2.349, "Ge62": 2.385}, "iao_charge": 0.13, "Si 2p shift, eV": {"HSE06": -0.01, "r²SCAN": -0.01, "PBEsol": -0.04}, "parts_of_PBEsol's_shift_eV": {"initial_state": -0.22, "final_state": 0.18}, "change_eV": {"HSE06": -0.16, "r²SCAN": -0.14, "PBEsol": -0.17}, "parts_of_PBEsol's_change_eV": {"initial_state": -0.33, "final_state": 0.16}}, {"atom": "Si85", "which": "bonded to the added H", "place": "1.5 Å into the Si₀.₇₅Ge₀.₂₅ from interface 1", "bonds_angstrom": {"H292": 1.472, "Si94": 2.342, "Si95": 2.352, "Ge80": 2.393}, "iao_charge": -0.05, "Si 2p shift, eV": {"HSE06": -0.13, "r²SCAN": -0.13, "PBEsol": -0.16}, "parts_of_PBEsol's_shift_eV": {"initial_state": -0.49, "final_state": 0.33}, "change_eV": {"HSE06": -0.08, "r²SCAN": -0.07, "PBEsol": -0.1}, "parts_of_PBEsol's_change_eV": {"initial_state": -0.32, "final_state": 0.22}}, {"atom": "O105", "which": "4.7 Å from the defect's centre", "place": "0.9 Å into the amorphous SiO₂ from interface 1", "bonds_angstrom": {"Si251": 1.616, "Si94": 1.635}, "bond_angles_degrees": [131], "iao_charge": -0.91, "O 1s shift, eV": {"HSE06": -0.58, "r²SCAN": -0.6, "PBEsol": -0.57}, "parts_of_PBEsol's_shift_eV": {"initial_state": -0.11, "final_state": -0.46}, "change_eV": {"HSE06": 0.04, "r²SCAN": 0.03, "PBEsol": 0.03}, "parts_of_PBEsol's_change_eV": {"initial_state": 0.01, "final_state": 0.02}}], "near_atoms_angstrom": {"H292": [0.58, 0.65, 0.71], "H291": [0.52, -0.59, -0.81], "H293": [-0.72, 0.66, -0.74], "H290": [-0.34, -0.75, 0.93], "Si69": [1.4, -1.47, -1.58], "Si82": [-1.46, -1.54, 1.46], "Si85": [1.46, 1.55, 1.47], "Si66": [-1.5, 1.53, -1.64], "Ge74": [-2.67, -2.6, -0.31], "Si78": [2.65, -2.73, -0.04], "Ge80": [2.69, 2.8, -0.14], "Si90": [-3.08, -0.21, 2.45], "Si76": [-2.74, 2.86, -0.17], "Ge62": [2.72, 0.0, -2.93], "Si61": [0.01, -2.73, -2.97], "Si94": [3.11, 0.29, 2.55], "Si63": [-0.04, 2.81, -2.94], "Si58": [-2.78, 0.08, -3.0], "Si95": [0.18, 3.12, 2.67], "Si93": [-0.65, -3.34, 2.69], "Ge81": [-4.08, 1.36, 1.03], "Ge87": [1.34, -4.07, 1.52], "O105": [2.55, -0.5, 3.86], "O101": [-2.67, 0.63, 3.77], "H104": [-0.39, -2.99, 4.12]}, "PBEsol's initial-state changes of the near atoms' lines, with no hole, eV": {"Si69 2p": -0.33, "Si82 2p": -0.26, "Si85 2p": -0.32, "Si66 2p": -0.37, "Ge74 2p": 0.02, "Si78 2p": -0.03, "Ge80 2p": -0.01, "Si90 2p": -0.02, "Si76 2p": -0.1, "Ge62 2p": -0.02, "Si61 2p": -0.08, "Si94 2p": -0.04, "Si63 2p": -0.06, "Si58 2p": -0.07, "Si95 2p": -0.07, "Si93 2p": -0.11, "Ge81 2p": 0.01, "Ge87 2p": 0.01, "O105 1s": 0.01, "O101 1s": 0.0}}], "agreement_of_the_functionals_on_the_changes": {"margin": 0.1, "all methods": {"on_each_atom's_sign": {"agree": 1, "disagree": 0, "too_close_to_tell": 3}, "on_each_pair's_order": {"agree": 2, "disagree": 0, "too_close_to_tell": 4}}, "r²SCAN against HSE06": {"on_each_atom's_sign": {"agree": 1, "disagree": 0, "too_close_to_tell": 3}, "on_each_pair's_order": {"agree": 2, "disagree": 0, "too_close_to_tell": 4}, "mean_difference": 0.01, "mean_absolute_difference_as_percent_of_the_mean_size": null, "mean_absolute_difference_in_changes_between_atoms_as_percent_of_their_mean_size": 15.4}, "PBEsol against HSE06": {"on_each_atom's_sign": {"agree": 1, "disagree": 0, "too_close_to_tell": 3}, "on_each_pair's_order": {"agree": 3, "disagree": 0, "too_close_to_tell": 3}, "mean_difference": -0.015, "mean_absolute_difference_as_percent_of_the_mean_size": null, "mean_absolute_difference_in_changes_between_atoms_as_percent_of_their_mean_size": 6.2}}, "median minutes for one hole on 32 CPUs, with each functional starting from the last one's orbitals": {"PBEsol": 13.9, "r²SCAN": 11.7, "HSE06": 70.4}, "run_times": ["single points of the ground state in VASP, in PBEsol, then r²SCAN, then HSE06, 2 runs (289 to 292 atoms): 5,301 to 7,829 s each on 32 vCPUs (AMD EPYC).", "single points with a core hole in VASP, in PBEsol, then r²SCAN, then HSE06, 24 runs (289 to 292 atoms): 3,664 to 10,759 s each on 32 vCPUs (AMD EPYC, Intel Xeon).", "single points with a core hole and no empty bands in VASP, from PBEsol's ground state, in PBEsol, then r²SCAN, 3 runs (289 atoms): 1,570 to 3,064 s each on 32 vCPUs (AMD EPYC, Intel Xeon)."]}